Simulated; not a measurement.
{"formula": "Pd7Au5", "space_group": "C2/m", "property": "relaxed structure and formation energy", "method": {"name": "r²SCAN", "program": "our DFT code", "known_error": "On alloys and other crystals with few anions or none in our tests, it missed measured formation enthalpies by 0.05 eV per atom and volumes by 1.5% on average. Its competing phases and elements may have used any of our builds. Put on one zero, their energies agreed within 0.13 meV per atom in nine of ten, but about one magnetic run in fifty ended in another state."}, "notes": ["A learned potential took the relaxation's first steps, and DFT finished it. No distortion of lower symmetry was looked for, except any that an order of spins or orbitals brings, so the crystal may be unstable against one.", "The values with spin–orbit coupling rest on a further run, with no atom moved. All the others leave it out. In our tests on six compounds, our DFT code and VASP differed by 0.01 eV per atom on average in the coupling's effect on the formation energy.", "The hull is built from a list of measured and predicted phases of these elements, in the same method. Most of those were relaxed by a learned potential and then loosely by DFT, which in a few left the potential's cell as it was.", "In our tests the cohesive energies of 22 transition metals missed by 0.4 eV per atom on average, and a compound carries its elements' errors in proportion.", "The states at the Fermi level are averaged over about 0.1 eV.", "A label such as Pd1 counts that element's sites, in the structure's order.", "The formation energy is relative to fcc Pd (ferromagnetic in r²SCAN, unlike the real metal; the moments lower that metal by about 10 meV per Pd atom) and fcc Au.", "Our list of phases has no other structure of this formula, so none was compared."], "values": {"formation_energy_eV_per_atom": -0.056, "energy_above_hull_meV_per_atom": 36, "cohesive_energy_eV_per_atom": 3.87, "band_gap_eV": 0.0, "states_at_fermi_level_per_eV_per_atom": 1.0, "unenhanced_sommerfeld_coefficient_mJ_per_K2_per_mol_of_atoms": 2.37, "density_g_per_cm3": 14.95, "volume_Å3_per_atom": 16.02, "magnetic_order": "none", "formation_energy_with_spin_orbit_eV_per_atom": -0.067, "band_gap_with_spin_orbit_eV": 0.0, "states_at_fermi_level_with_spin_orbit_per_eV_per_atom": 0.98, "dimensions_of_bonding": 3, "is_polar": false, "nearest_neighbours_Å": {"Pd–Au": 2.79, "Pd–Pd": 2.81}, "neighbours": {"Pd1": "6 Au (4 at 2.80 and 2 at 2.85 Å) and 6 Pd (2 at 2.82 and 4 at 2.85 Å) [cuboctahedron]", "Pd2": "5 Pd (2 at 2.81, 2 at 2.82 and 1 at 2.84 Å) and 7 Au (4 at 2.83, 2 at 2.84 and 1 at 2.88 Å) [anticuboctahedron]", "Pd3": "5 Au (1 at 2.79, 2 at 2.82 and 2 at 2.83 Å) and 7 Pd (6 at 2.82 and 1 at 2.84 Å) [cuboctahedron]", "Pd4": "4 Au (1 at 2.79, 2 at 2.81 and 1 at 2.84 Å) and 8 Pd (2 at 2.81, 4 at 2.82 and 2 at 2.85 Å) [anticuboctahedron]", "Au1": "10 Pd (4 at 2.82, 4 at 2.83 and 2 at 2.84 Å) and 2 Au at 2.82 Å [cuboctahedron]", "Au2": "8 Pd at 2.79 to 2.85 Å and 4 Au (2 at 2.82 and 2 at 2.90 Å) [anticuboctahedron]", "Au3": "6 Pd at 2.79 to 2.88 Å and 6 Au (2 at 2.82, 2 at 2.86 and 2 at 2.90 Å) [cuboctahedron]"}, "lowest_mixture_of_other_formulas": [{"formula": "PdAu", "space_group": "I4_1/amd", "share_of_atoms": 0.667, "formation_energy_eV_per_atom": -0.111, "structure_is_from": "our own calculations"}, {"formula": "Pd3Au", "space_group": "Pm-3m", "share_of_atoms": 0.333, "formation_energy_eV_per_atom": -0.055, "structure_is_from": "the Materials Project"}], "energy_above_that_mixture_meV_per_atom": 36}, "structure": {"cell": {"a": 14.647, "b": 2.819, "c": 10.53, "beta": 117.87}, "sites": [["Pd", "2a", 0, 0, 0], ["Pd", "4i", 0.1385, 0, 0.7484], ["Pd", "4i", 0.1661, 0, 0.4985], ["Pd", "4i", 0.4727, 0, 0.7494], ["Au", "2d", 0, 0.5, 0.5], ["Au", "4i", 0.1943, 0, 0.2538], ["Au", "4i", 0.336, 0, 0.0033]], "relaxed_in": "r²SCAN", "before_relaxation": {"source": "a calculated one from the Alexandria database", "space_group": "C2/m", "cell": {"a": 14.759, "b": 2.854, "c": 10.634, "beta": 117.91}, "sites": [["Pd", "2a", 0, 0, 0], ["Pd", "4i", 0.1376, 0, 0.7485], ["Pd", "4i", 0.1659, 0, 0.4982], ["Pd", "4i", 0.4719, 0, 0.7498], ["Au", "2d", 0, 0.5, 0.5], ["Au", "4i", 0.1954, 0, 0.254], ["Au", "4i", 0.3358, 0, 0.0029]]}}, "notes_on_the_results": {"notes": ["The relaxed crystal is itself among the listed phases, one from Alexandria.", "No lower state came from starting with parallel or opposed spins. The first, coarse run had moments, which died in the relaxation."]}, "run_times": {"relaxation_and_ground_state": ["The learned potential PET-MAD, first guess at the structure, which DFT may not use (12 atoms): 14 s on 4 vCPUs (Intel Xeon).", "Our DFT code, r²SCAN single point, 2 runs (12 atoms): 21 s (225 k-points, light settings) and 29 s (54 k-points, spin-polarised) on 4 vCPUs (Intel Xeon).", "Our DFT code, r²SCAN single point, 12 runs (12 atoms): from 10 s to 27 s (both of those: 225 k-points, spin-polarised, light settings) on 16 vCPUs (AMD EPYC), summing to 3.2 min.", "Our DFT code, r²SCAN relaxation, 3 runs (12 atoms): from 27 s (480 k-points, 5 steps) to 42 s (225 k-points, spin-polarised, 7 steps) on 16 vCPUs (AMD EPYC), summing to 1.8 min.", "Our DFT code, r²SCAN single point with band energies (12 atoms, 240 k-points, bands at 314 k-points): 25 s on 16 vCPUs (AMD EPYC).", "Our DFT code, r²SCAN single point with density of states (12 atoms, 120 k-points, 960-point k-mesh for the density of states): 18 s on 16 vCPUs (AMD EPYC).", "Our DFT code, r²SCAN+SOC single point with density of states (12 atoms, 120 k-points, 960-point k-mesh for the density of states): 57 s on 16 vCPUs (AMD EPYC).", "Together these used 1.9 vCPU-hours."]}}